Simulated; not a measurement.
{"formula": "YCu2ScO4", "space_group": "P-3m1", "property": "Seebeck coefficient against doping and temperature", "of": {"carriers": "holes"}, "method": {"name": "Boltzmann equation at a constant relaxation time, on r²SCAN's bands with spin–orbit coupling", "program": "The DFT code and BoltzTraP2 26.3.1", "known_error": "In our only tests with gaps over 1 eV in r²SCAN, on three oxides and TiCoSb, whose gaps reach 2.2 eV, it fell short of all 14 measured coefficients, typically by a third. Our checks add no k-points between the lines that a note describes, so a value can occasionally be off by several times what they show, above all where many bands cross near an edge, as in a supercell."}, "notes": ["Each mass is that of one parabolic band with as many holes and the same conductivity or Seebeck coefficient.", "The values without an axis are for grains of all orientations side by side.", "While one sign of carrier conducts, the coefficient depends on how the relaxation time changes with energy, and not on its length. The second set of values has scattering in proportion to the density of states, which in doped crystals missed measurements by more, nearly always falling short, and sometimes had the wrong sign.", "Doping only moves the Fermi level in the static crystal's bands, which is crude at 10²¹ per cm³. Phonon drag and polarons are left out, and whether the crystal can be so doped or so heated isn't calculated.", "The remaining notes are on the crystal's structure and ground state.", "r²SCAN binds monovalent Cu in oxides too weakly against divalent Cu and the metal, by about 0.1 eV for each Cu atom in our test against measurement. So it makes Cu₂O unstable against CuO and Cu, though the real one is stable.", "r²SCAN puts Cu's and Ag's filled d levels too high, so such a compound's gap is typically 0.8 to 1.5 eV too narrow, and can close."], "caution": "Some of these results are doubtful; see the notes after them.", "values": {"net_doping_per_cm3": [1e+18, 1e+19, 1e+20, 1e+21], "seebeck_coefficient_microvolt_per_K": {"300 K": [827, 629, 430, 229], "600 K": [866, 667, 468, 268], "900 K": [884, 686, 487, 287]}, "seebeck_coefficient_with_scattering_by_density_of_states_microvolt_per_K": {"300 K": [844, 646, 448, 249], "600 K": [889, 690, 492, 291], "900 K": [898, 700, 501, 300]}, "seebeck_coefficient_by_axis_microvolt_per_K": {"a": {"300 K": [827, 628, 430, 229], "600 K": [865, 667, 468, 268], "900 K": [882, 684, 485, 285]}, "c": {"300 K": [828, 630, 431, 231], "600 K": [868, 669, 471, 270], "900 K": [913, 715, 516, 319]}}, "conductivity_over_relaxation_time_1e18_per_ohm_m_s": {"300 K": [0.0082, 0.082, 0.82, 8.3], "600 K": [0.0085, 0.085, 0.85, 8.5], "900 K": [0.0083, 0.083, 0.83, 8.3]}, "conductivity_over_relaxation_time_by_axis_1e18_per_ohm_m_s": {"a": {"300 K": [0.012, 0.12, 1.2, 12], "600 K": [0.012, 0.12, 1.2, 12], "900 K": [0.012, 0.12, 1.2, 12]}, "c": {"300 K": [0.0014, 0.014, 0.14, 1.4], "600 K": [0.0015, 0.015, 0.15, 1.5], "900 K": [0.0015, 0.015, 0.15, 1.5]}}, "fermi_level_below_the_valence_band_top_eV": {"300 K": [-0.19, -0.13, -0.07, 0.0], "600 K": [-0.42, -0.3, -0.18, -0.05], "900 K": [-0.65, -0.48, -0.3, -0.11]}, "conductivity_mass_in_electron_masses": {"300 K": [3.5, 3.5, 3.4, 3.4], "600 K": [3.3, 3.3, 3.3, 3.3], "900 K": [3.4, 3.4, 3.4, 3.4]}, "seebeck_mass_in_electron_masses": {"300 K": [13, 13, 13, 12], "600 K": [8.9, 8.9, 8.9, 8.5], "900 K": [6.9, 6.9, 6.8, 6.6]}, "highest_power_factor_over_relaxation_time_1e10_W_per_m_K2_s": {"300 K": 44, "600 K": 61, "900 K": 68}, "doping_at_that_power_factor_per_cm3": {"300 K": 1e+21, "600 K": 1e+21, "900 K": 1e+21}, "seebeck_coefficient_at_that_power_factor_microvolt_per_K": {"300 K": 229, "600 K": 268, "900 K": 287}, "gap_of_these_bands_eV": 2.65}, "structure": {"cell": {"a": 3.381, "c": 11.348}, "sites": [["Y", "1a", 0, 0, 0], ["Cu", "2d", "1/3", "2/3", 0.2569], ["Sc", "1b", 0, 0, 0.5], ["O", "2d", "1/3", "2/3", 0.0969], ["O", "2d", "1/3", "2/3", 0.4165]], "relaxed_in": "r²SCAN", "starting_structure": "a calculated one from the Open Quantum Materials Database"}, "ground_state": {"method": "r²SCAN", "program": "dft", "energy_above_hull_meV_per_atom": 59, "magnetic_order": "none"}, "notes_on_the_results": {"notes": ["The bands have a gap of 2.65 eV, against a gap of 2.67 eV without spin–orbit coupling.", "Within 0.3 eV of their top, the valence bands have maxima at H (2 valleys, shared by 2 bands) and at Γ (one valley, 0.22 eV lower). Valleys with a barrier of under 15 meV between them count as one. Where two bands cross, the interpolation can make the crossing look like a valley.", "The sums count the calculated bands' states within 1.2 eV of the band edges, with BoltzTraP2's limit on the Fermi function's argument (fd._FD_XMAX) set to 60. For the second set, our script finds the mean squared velocity at each energy in bins of 0.005 meV, on up to eight randomly shifted k-meshes.", "BoltzTraP2 interpolated the bands from 700 k-points that symmetry leaves distinct, and misses further points near the edges by about 1 meV. The crystal's lattice planes lie up to 11.3 Å apart, so each k-point near a band edge was put on a line of 16 across the zone, at right angles to those planes. As a check, the sums were repeated with lines of half as many, and with a Fourier series that is smoother from one line to the next, each time with other random shifts. That changes the given tables of Seebeck coefficients and conductivities by 2% or less, with a coefficient's size taken as at least 86 μV/K and at most 500.", "The highest power factor is sought among the dopings of 10¹⁷ to 10²¹ per cm³ that give the coefficient the carriers' own sign, and leave the Fermi level within 0.5 eV of the gap. At 300, 600 and 900 K it is still rising at one of those limits."]}, "run_times": {"this_property": ["r²SCAN+SOC single point with band energies, 2 runs (8 atoms, 98 k-points): 7 s (bands at 54 k-points) and 8 s (bands at 115 k-points) on 16 vCPUs (AMD EPYC).", "r²SCAN+SOC single point with band energies, 3 runs (8 atoms, 98 k-points, bands at 191 k-points): 53 to 88 s each on 4 vCPUs (Intel Xeon), summing to 3.3 min.", "BoltzTraP2, band interpolation and Boltzmann transport, 3 runs (8 atoms, 12 bands): from 30 s (356 irreducible k-points) to 50 s (700 irreducible k-points) on 4 vCPUs (AMD EPYC), summing to 2.1 min.", "BoltzTraP2, band interpolation and search for valleys (8 atoms, 12 bands, 133 irreducible k-points): 2 s on 4 vCPUs (Intel Xeon).", "Together these used 26 vCPU-minutes."]}}